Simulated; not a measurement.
{"film": "amorphous SiBCN with 8% H", "guest": "Sc", "charge": "0", "method": "Plane-wave PAW DFT in our DFT code, at Γ, in fixed periodic cells with one added atom of the guest. Many starts were proposed by a learned potential, and r²SCAN found every structure here, with a cutoff of 330 eV, coarse grids and a held total spin. Energies are single points at those structures, with a free spin and the program's search for lower electronic states, in r²SCAN, r²SCAN+rVV10 and PBEsol at 570 eV, and in HSE06 and DD-PBE0 at 510 eV. (The cutoffs are smooth, and the program's warnings quote their upper ends, 10% higher.) Another method may prefer another site, spin or path than r²SCAN's. DD-PBE0 is PBE0 with 1/ε∞ of exact exchange, here 0.27. A full shell with a wide gap was tested for a magnetic state only in r²SCAN. There is no spin–orbit coupling, and no thermal or zero-point term. A cell's highest filled and lowest empty Kohn–Sham levels are given where they lie at the guest, shifted for its images, which can put them outside the gap.", "cells": "The film is modelled by 5 periodic cells, with no surface, which were chosen from 12 for a low energy and a wide gap. Each was built from chosen groups, with no dangling bond, by Wooten, Winer and Weaire's bond switching on our own rough springs, at a chosen 2.3 g/cm³, so its chemistry is assumed, and a deposited film has more defects. The learned potential PET-MAD-S 1.6 then relaxed each, with or without a brief anneal, and kept whichever of 20 or more local disturbances lowered it, and r²SCAN+rVV10 relaxed it to zero stress. This record uses 3 of them. Once relaxed, the first has a threefold Si, a twofold B and two threefold C, and the second a twofold N.", "check_against_measurements": "This film and charge haven't been checked. In the method's main check, which it missed, singly charged ions' barriers in SiO₂ and As₂Se₃ were about a quarter too low. Six looser comparisons were from 56% too low to 31% too high, and four disputed or doubtful measurements were missed by factors of 2 to 9.", "known_errors": "Cells' barriers scatter by a median 21% of their mean. A missed chain leaves a barrier too high, and a missed site too low. Searched twice as hard from another seed, 11 barriers under 2.8 eV moved by a mean of 7% (37% at worst). Higher ones are usually too high: 11 moved by a mean of 12% (39% at worst), mostly downwards. The RPA, at r²SCAN's structures, differed from 113 full shells' barriers by a mean of 4%, and VASP's r²SCAN from 14 barriers by 1%. In cells four times as large, 9 barriers at charge +1 moved by a mean of 1.4%, and 3 other saddles weren't found again. Real films have rarer and deeper traps, and other defects, than a few small cells do.", "film_alone": {"atoms_in_a_cell": {"Si": 28, "B": 24, "N": 54, "C": 8, "H": 10}, "density_g_per_cm3": 2.4, "r²SCAN_permittivity_at_Γ_as_a_median_of_three_cells": {"static": 6.78, "optical": 3.76}, "gap_at_Γ_eV": {"r²SCAN": 2.57, "r²SCAN+rVV10": 2.55, "PBEsol": 2.1, "HSE06": 3.32, "DD-PBE0": 4.23}, "flaws_summed_over_these_cells": {"Si with 3 bonds": 1, "Si with 5 bonds": 1, "B with 2 bonds": 1, "N with 4 bonds": 4, "C with 3 bonds": 2, "N with 2 bonds": 1, "B with 4 bonds": 2}}, "definitions": "A cell's barrier is the highest top on the lowest chain of hops found that takes the guest from its lowest site to a site at least 10 Å away, and counts from the lowest site. The search, in r²SCAN, pulled the guest from the low sites in many directions, ran elastic bands between some of them, converged the saddles that mattered, and relaxed to both sides of each. The other methods were run only at the first site and r²SCAN's one or two highest tops, so they can miss their own highest. It's that atom's own barrier, with no field and no other defect. The charge is the whole cell's, and the barrier has no correction for its images. The film's strain energy is that of its atoms as they stand, with the guest taken away, over the untouched film. Its lasting change compares the last site with the first, each emptied and relaxed. Two of the film's atoms count as bonded up to 0.33 Å over their covalent radii's sum, unless both are Si, Ge, B or P and they share two or more N, O or C neighbours. A bond is listed as broken or made only if their distance also changes by over 0.5 Å, and a metal's contacts with metals, Si or Ge aren't listed.", "this_charge's_mean_energy_over_the_stablest_at_mid-gap_eV": {"r²SCAN": 0.0, "HSE06": 0.02}, "mean_barrier_eV": {"r²SCAN": 3.59, "r²SCAN+rVV10": 3.62, "PBEsol": 3.46, "HSE06": 3.5, "DD-PBE0": 3.51}, "methods_spread_percent_of_r²SCAN's": 4, "methods_agree_on_the_cells'_order": false, "rates": {"about": "log₁₀ of the rate a second of such a move, from each method's mean barrier, with an assumed prefactor of 10¹³ a second, no field, and the film and the charge unchanged. An error of 0.2 eV is 1.5 powers of ten at 400 °C.", "100 °C": {"r²SCAN": -35.5, "r²SCAN+rVV10": -35.9, "PBEsol": -33.7, "HSE06": -34.3, "DD-PBE0": -34.4, "r²SCAN's_slowest_and_fastest_cells": [-42.6, -30.4]}, "400 °C": {"r²SCAN": -13.9, "r²SCAN+rVV10": -14.1, "PBEsol": -12.9, "HSE06": -13.2, "DD-PBE0": -13.3, "r²SCAN's_slowest_and_fastest_cells": [-17.8, -11.1]}}, "by_cell": {"cell 1": {"search": "7 paths that a learned potential proposed, 368 pulls (130 of them drawing together atoms of the film that had lost a bond) and 8 bands met 143 sites and 38 converged saddles, in 18,245 force calls, of which the last 7,419 gained little or nothing.", "barrier_eV": {"r²SCAN": 3.45, "r²SCAN+rVV10": 3.45, "PBEsol": 2.89, "HSE06": 3.12, "DD-PBE0": 3.15}, "r²SCAN": {"lowest_site": {"film's_bonds_changed": {"broken": {"Si–N": 6, "Si–C": 2}, "made": {"Si–N": 3, "Si–C": 2, "Si–Si": 2}}, "neighbours_Å": "N 2.02, N 2.25, N 2.28, N 2.30, N 2.30, N 2.41, C 2.67", "guest's_Bader_charge_e": 1.93, "cell's_moment_μB": 1.0, "highest_filled_level": {"over_the_film's_valence_edge_eV": 0.04, "share_on_the_guest": 0.01}, "lowest_empty_level": {"over_the_film's_valence_edge_eV": 1.21, "share_on_the_guest": 0.01}, "film's_strain_energy_eV": 3.63, "atoms_within_3.6_Å_of_the_guest_xyz": "N -0.82 0.20 -1.83; N 1.03 2.00 0.07; N -1.52 -0.78 1.51; N -1.30 1.82 0.54; N 0.45 -2.25 -0.16; N 1.82 -0.23 -1.57; C 1.42 -1.21 1.90; B 1.81 1.60 1.21; B -0.24 2.69 0.49; H 1.42 2.22 -0.84; Si 0.57 0.35 -2.75; Si -2.01 0.97 1.78; B -1.91 -0.68 -2.01; Si 1.68 -1.99 -1.34; Si -0.24 -1.14 2.69; N 2.93 0.68 0.90; Si -2.67 -1.66 0.40; N -3.04 -0.66 -0.98; B 2.82 -0.65 1.57; Si 3.25 0.52 -0.85; C 1.16 2.13 2.60"}, "highest_top": {"distance_from_the_lowest_site_Å": 9.0, "film's_bonds_changed_since_then": {"made": {"B–N": 1, "C–N": 1}}, "neighbours_Å": "N 2.13, N 2.24, B 2.47, N 2.73, N 2.76, B 2.93", "guest's_Bader_charge_e": 1.67, "cell's_moment_μB": 1.0, "guest's_Hirshfeld_moment_μB": 0.64, "highest_filled_level": {"over_the_film's_valence_edge_eV": 0.25, "share_on_the_guest": 0.58}, "lowest_empty_level": {"over_the_film's_valence_edge_eV": 1.47, "share_on_the_guest": 0.67}, "film's_strain_energy_eV": 1.79, "atoms_within_3.6_Å_of_the_guest_xyz": "N 0.05 1.64 1.36; N -1.51 -1.34 0.97; B -2.40 -0.59 -0.01; H -0.54 1.22 2.09; N 2.22 0.01 1.59; N -1.87 1.84 -0.85; C -2.17 -0.93 -1.57; B -0.99 -1.84 -2.05; H 0.63 2.67 -1.20; Si -1.97 0.79 -2.20; N -0.55 -2.85 -1.13; Si 1.67 1.65 2.04; Si -0.94 2.94 0.63; B -1.78 -1.31 2.42; Si -1.36 -3.01 0.38; H 2.40 -2.09 -0.98; Si 3.38 -0.26 0.26; N 0.11 3.40 -0.72; N -0.70 1.06 -3.33"}, "hops": [{"top_eV": 2.66, "neighbours_at_the_top_Å": "N 1.93, N 2.00, N 2.11, N 2.55, B 2.68, N 2.81, N 2.81, N 2.82", "next_site_eV": 1.02, "neighbours_there_Å": "N 2.00, N 2.06, N 2.21, N 2.40, N 2.79", "guest_moves_Å": 3.5, "film's_largest_move_Å": 1.9, "lesser_sites_passed": 1}, {"top_eV": 1.42, "neighbours_at_the_top_Å": "N 2.02, N 2.12, N 2.25, N 2.57, N 2.79", "next_site_eV": 0.54, "neighbours_there_Å": "N 2.02, N 2.08, N 2.33, H 2.56, N 2.73, N 2.98", "guest_moves_Å": 0.3, "film's_largest_move_Å": 0.6}, {"top_eV": 2.66, "neighbours_at_the_top_Å": "N 2.28, N 2.34, N 2.39, N 2.81, N 2.86", "next_site_eV": 2.3, "neighbours_there_Å": "N 2.26, N 2.27, N 2.29, N 2.52, N 2.63", "guest_moves_Å": 3.2, "film's_largest_move_Å": 0.8}, {"top_eV": 3.45, "neighbours_at_the_top_Å": "N 2.13, N 2.24, B 2.47, N 2.73, N 2.76, B 2.93", "next_site_eV": 1.92, "neighbours_there_Å": "N 2.10, N 2.38, C 2.55, N 2.57, N 2.83", "guest_moves_Å": 4.5, "film's_largest_move_Å": 1.6, "lesser_sites_passed": 2}], "film's_bonds_changed_at_the_end": {"made": {"B–N": 2, "C–N": 1}}, "lasting_change_in_the_film_eV": 0.16}}, "cell 2": {"search": "10 paths that a learned potential proposed, 505 pulls (170 of them drawing together atoms of the film that had lost a bond) and 7 bands met 228 sites and 68 converged saddles, in 23,459 force calls, of which the last 7,306 gained little or nothing.", "barrier_eV": {"r²SCAN": 4.12, "r²SCAN+rVV10": 4.12, "PBEsol": 3.99, "HSE06": 4.25, "DD-PBE0": 4.28}, "r²SCAN": {"lowest_site": {"film's_bonds_changed": {"broken": {"Si–N": 5, "Si–C": 1, "B–N": 1, "N–H": 2}, "made": {"Si–N": 4, "Si–B": 1, "B–C": 1, "B–N": 1, "N–H": 2}}, "neighbours_Å": "N 2.02, N 2.11, N 2.22, N 2.26, N 2.74, N 2.80", "guest's_Bader_charge_e": 1.95, "cell's_moment_μB": 1.0, "film's_strain_energy_eV": 2.72, "atoms_within_3.6_Å_of_the_guest_xyz": "N -1.40 0.06 -1.45; N -0.49 -1.72 1.12; N 1.85 0.70 -1.01; N -0.51 2.17 -0.34; N -2.14 0.06 1.71; B 0.82 -2.16 1.51; N 1.60 -1.70 -1.54; B -1.44 -1.25 2.07; Si 1.04 2.27 -1.35; B -1.69 -1.20 -2.00; Si -2.12 1.58 -1.15; B 2.18 -0.37 -1.98; B 0.42 -2.46 -1.95; N 1.47 -1.26 2.54; N -0.63 -1.91 -2.82; H -1.67 -3.05 0.64; Si -1.72 1.40 2.78"}, "highest_top": {"distance_from_the_lowest_site_Å": 7.2, "film's_bonds_changed_since_then": {"broken": {"N–H": 1}, "made": {"N–H": 1}}, "neighbours_Å": "N 1.98, N 2.12, N 2.19, H 2.28, N 2.28, N 2.41, B 2.43", "guest's_Bader_charge_e": 1.89, "cell's_moment_μB": 1.0, "guest's_Hirshfeld_moment_μB": 0.09, "lowest_empty_level": {"over_the_film's_valence_edge_eV": 1.47, "share_on_the_guest": 0.21}, "film's_strain_energy_eV": 4.23, "atoms_within_3.6_Å_of_the_guest_xyz": "N 1.65 -0.41 -1.03; N -1.25 -0.37 -1.67; N 1.55 1.23 0.95; H -0.50 2.20 -0.29; N 0.04 -0.36 2.25; B 2.29 0.20 0.06; N -2.15 -0.40 1.01; B 0.60 1.05 2.11; H -1.05 -1.36 -1.80; B -1.27 -1.02 2.01; Si -2.65 -0.06 -0.62; N -0.33 2.88 -1.03; N -2.73 1.61 -0.67; H -2.92 1.94 0.29"}, "hops": [{"top_eV": 2.99, "neighbours_at_the_top_Å": "N 2.12, H 2.16, N 2.41, N 2.60, N 2.75, N 2.77, N 2.87, C 2.94", "next_site_eV": 2.75, "neighbours_there_Å": "N 2.13, H 2.17, N 2.26, C 2.46, N 2.48", "guest_moves_Å": 2.6, "film's_largest_move_Å": 1.4}, {"top_eV": 3.09, "neighbours_at_the_top_Å": "N 2.05, N 2.20, H 2.21, N 2.22, C 2.54", "next_site_eV": 2.9, "neighbours_there_Å": "N 1.99, N 2.27, N 2.30, N 2.38", "guest_moves_Å": 1.6, "film's_largest_move_Å": 1.4}, {"top_eV": 3.85, "neighbours_at_the_top_Å": "N 2.11, N 2.19, N 2.28, H 2.47, N 2.57, N 2.58, Si 2.69", "next_site_eV": 1.7, "neighbours_there_Å": "N 2.09, N 2.27, N 2.28, N 2.38, N 2.44, N 2.79", "guest_moves_Å": 2.8, "film's_largest_move_Å": 0.9, "lesser_sites_passed": 1}, {"top_eV": 4.12, "neighbours_at_the_top_Å": "N 1.98, N 2.12, N 2.19, H 2.28, N 2.28, N 2.41, B 2.43", "next_site_eV": 1.56, "neighbours_there_Å": "N 2.02, N 2.13, N 2.20, N 2.21, N 2.38", "guest_moves_Å": 2.3, "film's_largest_move_Å": 2.3, "lesser_sites_passed": 1}, {"top_eV": 2.47, "neighbours_at_the_top_Å": "N 2.21, N 2.26, N 2.29, N 2.31, N 2.38, B 2.41, N 2.54, Si 2.60", "next_site_eV": 1.15, "neighbours_there_Å": "N 2.19, N 2.21, N 2.22, N 2.26, B 2.36, N 2.37", "guest_moves_Å": 2.2, "film's_largest_move_Å": 1.7, "lesser_sites_passed": 1}, {"top_eV": 2.52, "neighbours_at_the_top_Å": "N 1.97, N 2.09, N 2.13, B 2.33, N 2.33, N 2.59, N 2.77, N 2.88", "next_site_eV": 0.0, "neighbours_there_Å": "N 2.02, N 2.11, N 2.22, N 2.26, N 2.74, N 2.80", "guest_moves_Å": 3.2, "film's_largest_move_Å": 0.9, "lesser_sites_passed": 1}], "film's_bonds_changed_at_the_end": "none"}}, "cell 3": {"search": "11 paths that a learned potential proposed, 782 pulls (186 of them drawing together atoms of the film that had lost a bond) and 31 bands met 229 sites and 72 converged saddles, in 26,792 force calls, of which the last 7,541 gained little or nothing.", "barrier_eV": {"r²SCAN+rVV10": 3.28, "PBEsol": 3.51, "HSE06": 3.11, "DD-PBE0": 3.1}, "r²SCAN": {"lowest_site": {"film's_bonds_changed": {"broken": {"Si–N": 2, "B–C": 1}, "made": {"Si–N": 1, "Si–B": 1, "B–N": 1}}, "neighbours_Å": "N 2.29, N 2.38, N 2.46, N 2.54, N 2.59, C 2.66", "guest's_Bader_charge_e": 1.66, "cell's_moment_μB": 1.0, "guest's_Hirshfeld_moment_μB": 0.54, "highest_filled_level": {"over_the_film's_valence_edge_eV": 1.2, "share_on_the_guest": 0.5}, "film's_strain_energy_eV": 1.68, "atoms_within_3.6_Å_of_the_guest_xyz": "N 1.36 -1.67 -0.77; N -1.82 1.07 1.09; N -1.47 1.57 -1.20; N -0.70 -2.23 0.98; B 0.57 -1.52 -2.02; N 0.50 2.53 0.31; C 2.33 0.83 0.99; B 1.92 2.06 0.14; Si -0.49 2.28 1.70; B -2.45 1.71 -0.07; Si 0.83 -3.01 0.20; Si 1.67 0.32 2.63; Si -0.76 -1.61 2.74; N 0.86 -1.20 2.93; Si -0.50 3.08 -1.03; Si -1.83 0.67 -2.72; N 0.33 1.50 3.03; N 1.20 -0.84 -3.09; B -2.35 0.82 2.43; B 2.09 0.23 -2.80; N -1.55 -0.12 3.18"}, "highest_top": {"distance_from_the_lowest_site_Å": 4.8, "film's_bonds_changed_since_then": {"broken": {"B–N": 1}}, "neighbours_Å": "N 2.25, N 2.25, N 2.47, N 2.74", "guest's_Bader_charge_e": 1.54, "cell's_moment_μB": 1.0, "guest's_Hirshfeld_moment_μB": 0.84, "highest_filled_level": {"over_the_film's_valence_edge_eV": 0.88, "share_on_the_guest": 0.77}, "lowest_empty_level": {"over_the_film's_valence_edge_eV": 1.86, "share_on_the_guest": 0.77}, "film's_strain_energy_eV": 3.23, "atoms_within_3.6_Å_of_the_guest_xyz": "N -0.05 2.24 -0.07; N 1.31 -0.05 -1.83; H 0.10 2.28 0.94; N -2.23 0.71 0.78; H 1.36 -1.06 -2.00; Si -1.74 2.03 -0.42; N -1.52 1.16 -1.96; Si -0.07 0.55 -2.92; N -2.59 -0.99 -1.57; Si -3.30 -0.57 0.09; B -2.73 0.34 -2.16; Si 3.09 0.53 -1.75"}, "hops": [{"top_eV": 3.21, "neighbours_at_the_top_Å": "N 2.02, N 2.29, N 2.31, N 2.33, Si 2.54, N 2.61", "next_site_eV": 2.98, "neighbours_there_Å": "N 2.14, N 2.26, N 2.31, N 2.35, Si 2.59, N 2.69", "guest_moves_Å": 4.1, "film's_largest_move_Å": 1.1, "lesser_sites_passed": 2}, {"neighbours_at_the_top_Å": "N 2.25, N 2.25, N 2.47, N 2.74", "next_site_eV": 1.88, "neighbours_there_Å": "N 2.14, N 2.19, N 2.26, N 2.33", "guest_moves_Å": 2.5, "film's_largest_move_Å": 0.9, "lesser_sites_passed": 1}, {"top_eV": 2.89, "neighbours_at_the_top_Å": "N 2.12, N 2.23, H 2.53, N 2.73", "next_site_eV": 2.05, "neighbours_there_Å": "N 2.28, N 2.31, N 2.33, N 2.93", "guest_moves_Å": 2.1, "film's_largest_move_Å": 1.9}, {"top_eV": 2.34, "top_is": "the highest point of a pull or a band, as no saddle converged", "neighbours_at_the_top_Å": "N 2.19, N 2.35, N 2.66", "next_site_eV": 1.51, "neighbours_there_Å": "N 2.13, N 2.23, N 2.26, N 2.40, B 2.42", "guest_moves_Å": 2.2, "film's_largest_move_Å": 0.5, "lesser_sites_passed": 1}, {"top_eV": 1.92, "neighbours_at_the_top_Å": "N 2.13, N 2.32, N 2.48, N 2.51", "next_site_eV": 0.98, "neighbours_there_Å": "B 2.37, N 2.38, N 2.43, N 2.44, N 2.45, N 2.48, Si 2.75", "guest_moves_Å": 2.7, "film's_largest_move_Å": 0.9}, {"top_eV": 1.85, "neighbours_at_the_top_Å": "N 2.30, N 2.35, H 2.36, N 2.37, N 2.71, N 2.88", "next_site_eV": 1.68, "neighbours_there_Å": "N 2.28, H 2.28, N 2.37, N 2.41, N 2.72", "guest_moves_Å": 2.0, "film's_largest_move_Å": 0.6}], "film's_bonds_changed_at_the_end": "none", "lasting_change_in_the_film_eV": 0.0}}}, "doubts": ["Some of these results are doubtful; see the notes after them."], "notes_on_the_results": {"doubts": ["At the lowest site in cell 1, the guest binds to or undoes a flaw of the cell's own (C with 3 bonds, N with 4 bonds, Si with 3 bonds, Si with 5 bonds), which may hold some of the charge, and may be rarer in a real film.", "At the lowest site in cell 2, in r²SCAN, r²SCAN+rVV10, PBEsol, HSE06 and DD-PBE0, much of the spin lies in the film, away from the guest.", "At the lowest site in cell 2, the guest binds to or undoes a flaw of the cell's own (N with 2 bonds), which may hold some of the charge, and may be rarer in a real film.", "At the lowest site in cell 3, the guest binds to or undoes a flaw of the cell's own (N with 4 bonds), which may hold some of the charge, and may be rarer in a real film."]}, "run_times": ["further relaxations at one charge, in r²SCAN at the searches' cutoff, in our DFT code, 3 runs (125 atoms): 114 to 128 s each on one H100.", "a stretch of the search for hops, in r²SCAN at the searches' cutoff, in our DFT code, 7 runs (125 atoms): 683 to 3,523 s each on one H100.", "searches for saddles and their ends with a learned potential, and not DFT, 6 runs (125 atoms): 521 to 878 s each on one shared H100.", "saddles from proposed paths, in r²SCAN at the searches' cutoff, in our DFT code, 3 runs (125 atoms): 408 to 657 s each on one H100.", "bands that could complete a lower chain, in r²SCAN at the searches' cutoff, in our DFT code, 3 runs (125 atoms): 81 to 105 s each on one H100.", "single points in r²SCAN, with the search for lower states, in our DFT code, 12 runs (124 to 125 atoms): 157 to 1,079 s each on 8 vCPUs (AMD EPYC 9755).", "single points in r²SCAN, then r²SCAN+rVV10, then PBEsol, with the search for lower states, in our DFT code, 7 runs (125 atoms): 194 to 337 s each on 8 vCPUs (AMD EPYC 9755).", "single points in HSE06, then DD-PBE0, with the search for lower states, in our DFT code, 7 runs (125 atoms): 25 to 38 s each on one H100.", "relaxations of the film with the guest taken out, in r²SCAN at the searches' cutoff, in our DFT code, 3 runs (124 atoms): 349 to 523 s each on 4 vCPUs (AMD EPYC 9755)."]}